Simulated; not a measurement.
{"formula": "RbTcF5", "space_group": "C2/c", "property": "magnetic ground state among collinear orders", "method": {"name": "r²SCAN", "program": "dft", "known_error": "On insulators without a U in our tests, it told rightly whether a magnet has a net moment or is an antiferromagnet in 124 of 135, missed measured ordered moments by 0.4 μB on average, and gave an order to 9 of 22 that really have none. Its competing phases and elements may have used any of our builds. Put on one zero, their energies agreed within 0.13 meV per atom in nine of ten, but about one magnetic run in fifty ended in another state."}, "notes": ["The moments are spins alone, and a site's is that within a sphere whose radius is about 0.4 of its atom's shortest bond. That holds only a third to three quarters of a 4d or 5d ion's spin.", "A label such as F2 counts that element's sites, in the structure's order."], "caution": "Some of these results are doubtful; see the notes after them.", "structure": {"cell": {"a": 7.915, "b": 7.884, "c": 7.686, "beta": 92.69}, "sites": [["Rb", "4e", 0, 0.4664, 0.25], ["Tc", "4a", 0, 0, 0], ["F", "4e", 0, 0.0726, 0.25], ["F", "8f", -0.0548, 0.2298, 0.94], ["F", "8f", 0.2366, -0.0509, 0.4953]], "relaxed_in": "r²SCAN", "starting_structure": "a calculated one from the Alexandria database"}, "values": {"magnetic_order": "antiferromagnetic", "kind_of_order_is_decided_in_this_method": true, "net_moment_μB_per_formula_unit": 0.0, "site_moments_μB": {"Tc": [1.66, -1.66], "F2": [0.1, -0.1], "F3": [0.09, -0.09]}, "list_of_orders": [{"order": "spins opposed in all of the Tc–Tc pairs at 3.84 Å and all at 5.59 Å", "energy_meV_per_magnetic_atom": -12.7}, {"order": "the ground state's order (spins opposed in all of the Tc–Tc pairs at 3.84 Å and none at 5.59 Å)", "energy_meV_per_magnetic_atom": -12.6}, {"order": "spins opposed in half of the Tc–Tc pairs at 3.84 Å and all at 5.59 Å", "energy_meV_per_magnetic_atom": -6.2}, {"order": "spins opposed in half of the Tc–Tc pairs at 3.84 Å and half at 5.59 Å", "energy_meV_per_magnetic_atom": -6.1}, {"order": "parallel spins", "energy_meV_per_magnetic_atom": 0}]}, "ground_state": {"method": "r²SCAN", "program": "dft", "energy_above_hull_meV_per_atom": 33}, "notes_on_the_results": {"notes": ["By their coarse meshes of k-points, the list's energies can be several meV off.", "The crystal's relaxation moved far from the starting structure.", "The crystal lies 33 meV per atom above another structure of this formula, one built by analogy in space group P2_12_12_1.", "Spins are opposed in all of the Tc–Tc pairs at 3.84 Å. The spins form alternating (001) layers, 3.8 Å apart. The pairs that F bridges at over 140° are Tc–F–Tc at 3.84 Å (147°), all opposed.", "This is the lowest state found from 13 collinear starts. The list's distances and energies, per Tc, are from rougher runs with fewer k-points, on the structure relaxed from parallel spins. With the two compared states relaxed and with the full k-points, this state lies 14.0 meV per Tc below parallel spins. The order that is lowest in the list has no final run to set against this one, so the pattern of the opposed spins is in doubt. The list leaves out further states, from −6.1 up.", "Without a U, the gap in r²SCAN of a compound with moments on an open d shell can be several times too narrow."]}}